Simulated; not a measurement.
{"formula": "ZrSi", "space_group": "Pnma", "property": "surface energy and work function", "of": {"face": "(0 0 1)", "termination": "ZrSi, with ZrSi at 1.26 Å beneath it as cut"}, "method": {"name": "r²SCAN on a slab", "program": "dft", "known_error": "In our r²SCAN tests, work functions were 0.2 eV too low on average and up to 0.7 (37 faces of 16 crystals), and five elements' mean surface energies within 21% of measurement; compounds' are untested."}, "notes": ["The surface stress is rough: in our test on one face of a metal, it went from 0.8 to 1.9 N/m with the mesh and the thickness.", "The cut breaks 22.6 Zr–Si (2.76 to 2.93 Å), 22.6 Zr–Zr (3.38 to 3.43 Å) and 7.5 Si–Si (2.47 Å) bonds per nm², for the two new faces together.", "The slab is bare and stoichiometric. A learned potential (PET-OMat) chose its cut and starting positions, from which r²SCAN relaxed it. A reconstruction may have been missed, and no other thickness was tried."], "structure": {"cell": {"a": 7.006, "b": 3.793, "c": 5.317}, "sites": [["Zr", "4c", 0.1755, 0.25, 0.125], ["Si", "4c", 0.0427, 0.25, 0.637]], "relaxed_in": "r²SCAN", "starting_structure": "a calculated one from the Materials Project", "slab": {"atoms": 24, "thickness_A": 15.9, "surface_cell": {"a": 3.79, "b": 7.01, "gamma": 90.0}}}, "values": {"surface_energy_J_per_m2": 1.89, "work_function_eV": 3.54, "tensile_surface_stress_averaged_over_directions_N_per_m": 0.9, "outer_atoms_move_out_from_slab_middle_A": {"Si": -0.03, "Zr": -0.13}}, "ground_state": {"method": "r²SCAN", "program": "dft", "energy_above_hull_meV_per_atom": 0, "magnetic_order": "none"}, "run_times": {"this_property": ["The learned potential PET-OMat, first guess at the structure, which DFT may not use (8 atoms): 11 s on 4 vCPUs (Intel Xeon).", "The learned potential PET-OMat, screening and relaxations of candidate slabs, 3 runs (at most 112 atoms): from 22 s (1 face) to 92 s (13 faces) on 16 vCPUs (Intel Xeon), summing to 2.3 min.", "r²SCAN relaxation in a fixed cell, 3 runs (cell with vacuum): from 73 s (16 atoms, 70 k-points, 5 steps) to 2.1 min (32 atoms, 28 k-points, 4 steps) on 16 vCPUs (Intel Xeon), summing to 4.9 min.", "r²SCAN single point, 6 runs: from 10 s (8 atoms, 1,650 k-points) to 34 s (16 atoms, 165 k-points, cell with vacuum) on 16 vCPUs, summing to 2.3 min.", "Together these used 2.5 vCPU-hours.", "These runs were for 3 cuts of its faces together."]}}